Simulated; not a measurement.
{"formula": "BaAg4Al4", "space_group": "P4_2/nmc", "property": "plasma frequency and Fermi velocity", "method": {"name": "r²SCAN", "program": "The DFT code and BoltzTraP2 26.3.1", "known_error": "In our tests on 28 metals, its plasma frequencies missed the measured ones by 13% in the median and were mostly too high, most of all in the magnets Fe and FeSn, at 1.7 and 2.6 times the measured."}, "notes": ["BoltzTraP2 interpolated the bands from 390 irreducible k-points. The sums over the Fermi surface are at 300 K, without spin–orbit coupling. The plasma frequency is Drude's, unscreened. All electrons are taken to have one mean free path λ, which isn't calculated. Correlations that make electrons heavier are left out."], "structure": {"origin_choice": 2, "cell": {"a": 6.314, "c": 9.214}, "sites": [["Ba", "2a", 0.75, 0.25, 0.75], ["Ag", "8g", 0.25, 0.0343, 0.5569], ["Al", "8g", 0.25, 0.0186, 0.8458]], "relaxed_in": "r²SCAN", "starting_structure": "a calculated one from the Alexandria database"}, "values": {"plasma_frequency_eV": 4.17, "rms_fermi_velocity_1e5_m_per_s": 5.76, "resistivity_times_mean_free_path_1e-16_ohm_m2": 17.8, "lowest_plasma_frequency_eV": 3.1, "highest_plasma_frequency_eV": 4.61, "resistivity_times_mean_free_path_along_best_axis_1e-16_ohm_m2": 14.7, "resistivity_times_mean_free_path_along_worst_axis_1e-16_ohm_m2": 30.7}, "ground_state": {"method": "r²SCAN", "program": "dft", "energy_above_hull_meV_per_atom": 45, "magnetic_order": "none"}, "notes_on_the_results": {"notes": ["The plasma frequency is 4.61 eV in the ab plane and 3.10 along c, with a root mean square of 4.17. On their own k-mesh, these sums have 0.41 states per eV and atom at the Fermi level.", "The resistivity times λ is 14.7 × 10⁻¹⁶ Ω m² in the ab plane and 30.7 along c, with a harmonic mean of 17.8."]}, "run_times": {"this_property": ["r²SCAN single point with band energies, 7 runs (18 atoms, 150 k-points): from 12 s (bands at 30 k-points) to 35 s (bands at 320 k-points) on 16 vCPUs (AMD EPYC), summing to 2.7 min.", "BoltzTraP2, band interpolation and Boltzmann transport, 4 runs (18 atoms, 8 bands): from 5 s (30 irreducible k-points) to 8 s (72 irreducible k-points) on 4 vCPUs (Intel Xeon), summing to 24 s.", "Together these used 45 vCPU-minutes."]}}